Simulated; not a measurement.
{"property": "hyperfine couplings of a paramagnetic defect, as ESR and ENDOR would see them", "host": "wurtzite AlN", "formula": "AlN", "defect": "Ga on a site of Al next to Zn on a site of Al", "symbol": "Ga_Al–Zn_Al", "charge": 1, "spin_S": "1", "method": "Every coupling is calculated by DFT, and not measured, in the plane-wave PAW program VASP 6.6.1 (a patched build), with the tensors as in Szász, Hornos, Marsman and Gali (Phys. Rev. B 88, 075202). Each is under its method's name: the screened hybrid HSE06; DD-PBE0, an unscreened hybrid with a share of 1/ε∞ = 0.236 of exact exchange (with ε∞ from r²SCAN in our DFT code); the meta-GGA r²SCAN; or the GGA PBEsol. With less exact exchange a trapped carrier tends to spread further. The cell has 160 sites, on r²SCAN's lattice from our DFT code, with the Γ point alone, a cutoff of 405 eV and the PAW files Al_GW, Ga_d_GW, N and Zn_GW. The starting structure and the spin came from an earlier search over sites, shapes and spins, in r²SCAN and HSE06 in our DFT code. HSE06 relaxed it at that spin, aiming at forces under 0.05 eV/Å. Each method was then made self-consistent at that one structure and spin, from HSE06's orbitals. To show the one k-point's error, which is probably smaller in the hybrids, PBEsol was also run on a 2×2×2 Monkhorst–Pack mesh. The contact term includes VASP's perturbative term for the core's polarisation at N, which VASP finds with a GGA's potential in every method. It leaves out the frozen core's polarisation at Al, Ga and Zn. No zero-field splitting is given, since this method can't give one for spins on heavier atoms or on separate anions. The calculation is scalar-relativistic, with no spin–orbit coupling, and so has no g shift and no orbital term. It has no vibrations either. Nuclear spins, moments and abundances are from EasySpin's table, after Stone (IAEA INDC(NDS)-0658 and 0650). For Zn the quadrupole moment is from Stone's later table (INDC(NDS)-0833).", "lab_check": "For nuclei other than transition-metal guests' own, the method passed its check against 73 measured couplings of 45 centres: HSE06's median error in a coupling's size was 7%, with 65 within 30%. DD-PBE0's was 7%, r²SCAN's 10% and PBEsol's 19%. HSE06's median error in 16 measured quadrupole couplings' sizes was 8%, and 58 of 71 centres had the point group of their source's model. Signs weren't checked, and many of the measured values were read from abstracts or from others' tables. Another 8 measured centres have no finished calculation.", "known_error": "In tests in HSE06 on a few centres, the largest coupling of the atom with the most spin changed by up to 7% in a cell twice as large (5 centres, in SiC, AlN, Si₃N₄ and HfO₂), by up to 3% with a higher cutoff and finer grids (9 centres), and by under 1% when relaxed further (10). In the first two of those tests, weaker couplings changed by up to 11% and 6%. All of those were at the Γ point. For five more centres in smaller cells of InGaZnO₄, In₂O₃ and ZnO, three of them at a mean-value point, the higher cutoff and finer grids changed none by over 4%. In narrower gaps the spin reaches further, and the errors are larger: for Se⁺ in Si, in PBEsol, 512 sites on a mesh changed the nearest Si's coupling by about 20%, and a weaker one by over a factor of two. Each PAW file was tested on a few small radicals or free ions, against all-electron X2C in PySCF in the same functional, with the coupling's operator by our own code. Each isotope below has VASP's error in a for the worst test with s-like spin, and for the worst with pure p or d spin, whose a comes from polarisation alone, where there was such a test. Those errors are percentages of the all-electron HSE06 value, and a positive one lies on the side away from zero. With p or d spin, much of r²SCAN's and PBEsol's difference from HSE06 in a is this error in the core's treatment, so b and the atoms' spins compare the functionals more fairly. The field gradients weren't tested in that way. Quadrupole couplings of B, Zn, Ga, Ge and In may be somewhat off. Searching 61 defects again, with three times the random moves, found a lower state at 7 of their 183 stable charges (4%).", "definitions": "Couplings are for H = S·A·I, with the state's whole spin S, and include the sign of the isotope's magnetic moment. The isotropic part a is the contact term. The axial part b is half of the dipolar principal value of largest size, so an axial tensor has a + 2b along its axis and a − b across it. At g = 2, 28.0 MHz splits a line by 1 mT. Vzz is the electric field gradient's principal value of largest size, and η is |Vxx − Vyy|/|Vzz|. In the methods other than HSE06, b and Vzz are from the principal values whose axes lie nearest to HSE06's. An atom's spin is the net spin, in electrons, of all the space that is nearer to it than to any other atom, so a vacancy's is shared among its neighbours. The parts by angular momentum are those within its PAW sphere, which misses much of a diffuse orbital and can take in some of a neighbour's. Places are in Å from the defect's middle. They and the axes are in the Cartesian frame of the primitive cell below. A small v is a vacancy.", "notes": ["The a of Zn is rough here, as it leaves out the core's polarisation. VASP's term for that is 13% of it in PBEsol.", "The quadrupole coupling of Al may be somewhat too small, through its PAW file."], "structure_in_HSE06": {"in_words": "One Ga lies on a 4-fold site of Al, with 4 N at 1.92 to 1.98 Å. One Zn lies on a 4-fold site of Al, with 4 N at 1.92 to 2.15 Å. Those two atoms are 3.11 Å apart.", "atoms_as_element_x_y_z_spin": ["Ga -0.83 -0.48 -1.22 0.00", "Zn 0.83 0.48 1.22 0.10", "N 0.70 2.33 0.72 0.17", "N 0.77 0.44 -1.76 0.01", "N -0.82 -2.33 -1.78 0.02", "N -2.42 0.45 -1.78 0.02", "N 2.36 -0.56 0.71 0.17", "N -0.94 -0.55 0.75 0.56", "N 0.73 0.41 3.37 0.57"]}, "spin_on_all_atoms_by_element": {"HSE06": {"Al": 0.0, "Ga": 0.0, "N": 1.9, "Zn": 0.1}, "DD-PBE0": {"Al": 0.0, "Ga": 0.0, "N": 1.9, "Zn": 0.1}, "r²SCAN": {"Al": 0.01, "Ga": 0.0, "N": 1.88, "Zn": 0.11}, "PBEsol": {"Al": 0.05, "Ga": 0.0, "N": 1.84, "Zn": 0.11}, "PBEsol on the mesh": {"Al": 0.05, "Ga": 0.0, "N": 1.82, "Zn": 0.12}}, "isotopes": {"⁶⁷Zn": {"I": "5/2", "γ/2π_MHz/T": 2.669, "Q_barn": 0.122, "natural_abundance_percent": 4.1, "tests_on_radicals": {"with s-like spin": {"all_electron_a_in_HSE06_MHz": 577, "VASP's_error_percent": {"HSE06": -2, "r²SCAN": -1, "PBEsol": 0}}, "VASP's_error_in_b_in_HSE06_percent": 3}}, "⁶⁹Ga": {"I": "3/2", "γ/2π_MHz/T": 10.248, "Q_barn": 0.171, "natural_abundance_percent": 60.108, "tests_on_radicals": {"with s-like spin": {"all_electron_a_in_HSE06_MHz": 1783, "VASP's_error_percent": {"HSE06": -1, "r²SCAN": -3, "PBEsol": 0}}, "with pure p spin": {"all_electron_a_in_HSE06_MHz": -310, "VASP's_error_percent": {"HSE06": 22, "r²SCAN": 31, "PBEsol": 5}}, "VASP's_error_in_b_in_HSE06_percent": -2}}, "¹⁴N": {"I": "1", "γ/2π_MHz/T": 3.078, "Q_barn": 0.02044, "natural_abundance_percent": 99.632, "tests_on_radicals": {"with s-like spin": {"all_electron_a_in_HSE06_MHz": 127, "VASP's_error_percent": {"HSE06": 2, "r²SCAN": 13, "PBEsol": 5}}, "with pure p spin": {"all_electron_a_in_HSE06_MHz": 26.2, "VASP's_error_percent": {"HSE06": 6, "r²SCAN": 67, "PBEsol": 22}}, "VASP's_error_in_b_in_HSE06_percent": 3}}, "²⁷Al": {"I": "5/2", "γ/2π_MHz/T": 11.103, "Q_barn": 0.1466, "natural_abundance_percent": 100.0, "tests_on_radicals": {"with s-like spin": {"all_electron_a_in_HSE06_MHz": 640, "VASP's_error_percent": {"HSE06": -1, "r²SCAN": -5, "PBEsol": 0}}, "with pure p spin": {"all_electron_a_in_HSE06_MHz": -118, "VASP's_error_percent": {"HSE06": 4, "r²SCAN": 11, "PBEsol": -4}}, "VASP's_error_in_b_in_HSE06_percent": 0}}}, "about_the_shells": "No symmetry was imposed on the runs. The approximate point group has those of the crystal's operations that keep the nearby atoms within 0.07 Å (0.2 Å in a flexible network, if its bonds match), and the main spins and their couplings within 15%, in HSE06 or on a mesh if one was run. Spins and tensors are averaged over it, since the supercell and its k-point often have less symmetry than the defect. Where they split like nuclei by more than that, the group found is too low. A shell is the nuclei of one element that lie about as far from the defect's middle and whose principal values match within about 5% of the largest, by symmetry or by chance. Its values are their mean, and its place, neighbours and axis are those of one of them. Only the defect's own atoms, those with the most spin and the most strongly coupled are given, and none that lies nearly as close to the defect's image in the next cell. The values are for one frozen structure, whose spin can be gathered on fewer atoms than ESR finds. A real centre that hops or tunnels between like distortions shows their average, and one on another of the host's sites may differ.", "approximate_point_group": "Cs", "shells": [{"nucleus": "⁶⁷Zn", "count": 1, "role": "the defect's own", "place_Å": "0.83 0.48 1.22", "from_the_nearest_atom_with_the_most_spin_Å": 2.15, "neighbours": "4 N at 1.92 to 2.15 Å", "spin_on_each_atom": {"HSE06": 0.1, "DD-PBE0": 0.102, "r²SCAN": 0.111, "PBEsol": 0.114, "PBEsol on the mesh": 0.12}, "spin_in_its_sphere_in_HSE06": {"s": -0.03, "p": 0.05, "d": 0.091}, "isotropic_a_MHz": {"HSE06": -68.1, "DD-PBE0": -67.4, "r²SCAN": -49.5, "PBEsol": -21.1, "PBEsol on the mesh": -22.1}, "axial_b_MHz": {"HSE06": -2.15, "DD-PBE0": -2.14, "r²SCAN": -1.65, "PBEsol": -1.44, "PBEsol on the mesh": -1.45}, "principal_values_in_HSE06_MHz": [-72.4, -66.6, -65.3], "axis_of_b_in_HSE06": "-0.50 0.87 0.00", "quadrupole_coupling_eQVzz/h_MHz": {"HSE06": -34.8, "DD-PBE0": -34.8, "r²SCAN": -31.2, "PBEsol": -28.4, "PBEsol on the mesh": -28.8}, "η_in_HSE06": 0.57}, {"nucleus": "⁶⁹Ga", "count": 1, "role": "the defect's own", "place_Å": "-0.83 -0.48 -1.22", "from_the_nearest_atom_with_the_most_spin_Å": 4.93, "neighbours": "4 N at 1.92 to 1.98 Å", "spin_on_each_atom": {"HSE06": -0.002, "DD-PBE0": -0.002, "r²SCAN": -0.001, "PBEsol": 0.004, "PBEsol on the mesh": 0.004}, "spin_in_its_sphere_in_HSE06": {"s": -0.005, "p": -0.004, "d": 0.009}, "isotropic_a_MHz": {"HSE06": -42.4, "DD-PBE0": -41.9, "r²SCAN": -42.6, "PBEsol": -29.9, "PBEsol on the mesh": -29.0}, "axial_b_MHz": {"HSE06": 1.32, "DD-PBE0": 1.34, "r²SCAN": 1.27, "PBEsol": 1.51, "PBEsol on the mesh": 1.64}, "principal_values_in_HSE06_MHz": [-44.2, -43.3, -39.8], "axis_of_b_in_HSE06": "-0.15 -0.09 0.99", "quadrupole_coupling_eQVzz/h_MHz": {"HSE06": 20.6, "DD-PBE0": 20.5, "r²SCAN": 18.0, "PBEsol": 15.4, "PBEsol on the mesh": 15.5}, "η_in_HSE06": 0.0}, {"nucleus": "¹⁴N", "count": 1, "role": "the one with the most spin in HSE06", "place_Å": "0.73 0.41 3.37", "neighbours": "3 Al at 1.91 Å and 1 Zn at 2.15 Å", "spin_on_each_atom": {"HSE06": 0.57, "DD-PBE0": 0.567, "r²SCAN": 0.472, "PBEsol": 0.368, "PBEsol on the mesh": 0.402}, "spin_in_its_sphere_in_HSE06": {"s": 0.013, "p": 0.385}, "isotropic_a_MHz": {"HSE06": 7.51, "DD-PBE0": 7.16, "r²SCAN": 13.7, "PBEsol": 4.39, "PBEsol on the mesh": 4.99}, "core's_part_of_a_in_HSE06_MHz": -13.9, "axial_b_MHz": {"HSE06": 13.3, "DD-PBE0": 13.3, "r²SCAN": 10.9, "PBEsol": 7.63, "PBEsol on the mesh": 8.63}, "principal_values_in_HSE06_MHz": [34.1, -6.47, -5.12], "axis_of_b_in_HSE06": "0.01 0.00 1.00", "quadrupole_coupling_eQVzz/h_MHz": {"HSE06": 5.07, "DD-PBE0": 5.06, "r²SCAN": 4.14, "PBEsol": 3.08, "PBEsol on the mesh": 3.44}, "η_in_HSE06": 0.05}, {"nucleus": "¹⁴N", "count": 1, "place_Å": "-0.94 -0.55 0.75", "from_the_nearest_atom_with_the_most_spin_Å": 3.25, "neighbours": "2 Al at 1.90 Å, 1 Ga at 1.98 Å and 1 Zn at 2.11 Å", "spin_on_each_atom": {"HSE06": 0.56, "DD-PBE0": 0.557, "r²SCAN": 0.485, "PBEsol": 0.4, "PBEsol on the mesh": 0.397}, "spin_in_its_sphere_in_HSE06": {"s": 0.013, "p": 0.379}, "isotropic_a_MHz": {"HSE06": 7.95, "DD-PBE0": 7.62, "r²SCAN": 14.8, "PBEsol": 5.33, "PBEsol on the mesh": 5.2}, "core's_part_of_a_in_HSE06_MHz": -13.7, "axial_b_MHz": {"HSE06": 13.1, "DD-PBE0": 13.0, "r²SCAN": 11.2, "PBEsol": 8.44, "PBEsol on the mesh": 8.54}, "principal_values_in_HSE06_MHz": [34.1, -5.78, -4.44], "axis_of_b_in_HSE06": "0.81 0.47 0.35", "quadrupole_coupling_eQVzz/h_MHz": {"HSE06": 4.81, "DD-PBE0": 4.79, "r²SCAN": 4.04, "PBEsol": 3.11, "PBEsol on the mesh": 3.22}, "η_in_HSE06": 0.29}, {"nucleus": "²⁷Al", "count": 2, "place_Å": "-0.82 -2.35 1.35", "from_the_nearest_atom_with_the_most_spin_Å": 3.75, "neighbours": "4 N at 1.87 to 1.90 Å", "spin_on_each_atom": {"HSE06": -0.001, "DD-PBE0": -0.001, "r²SCAN": -0.001, "PBEsol": 0.002, "PBEsol on the mesh": 0.002}, "spin_in_its_sphere_in_HSE06": {"s": -0.003, "p": -0.004, "d": 0.004}, "isotropic_a_MHz": {"HSE06": -12.5, "DD-PBE0": -12.4, "r²SCAN": -11.4, "PBEsol": -8.58, "PBEsol on the mesh": -7.73}, "axial_b_MHz": {"HSE06": 0.63, "DD-PBE0": 0.63, "r²SCAN": 0.47, "PBEsol": 0.44, "PBEsol on the mesh": 0.4}, "principal_values_in_HSE06_MHz": [-13.3, -13.0, -11.3], "axis_of_b_in_HSE06": "0.05 0.97 -0.22", "quadrupole_coupling_eQVzz/h_MHz": {"HSE06": 3.86, "DD-PBE0": 3.85, "r²SCAN": 3.18, "PBEsol": 2.74, "PBEsol on the mesh": 2.72}, "η_in_HSE06": 0.67}, {"nucleus": "²⁷Al", "count": 2, "place_Å": "2.33 -0.52 3.82", "from_the_nearest_atom_with_the_most_spin_Å": 1.91, "neighbours": "4 N at 1.87 to 1.91 Å", "spin_on_each_atom": {"HSE06": -0.003, "DD-PBE0": -0.003, "r²SCAN": -0.002, "PBEsol": 0.001, "PBEsol on the mesh": 0.001}, "spin_in_its_sphere_in_HSE06": {"s": -0.003, "p": -0.003, "d": 0.003}, "isotropic_a_MHz": {"HSE06": -11.6, "DD-PBE0": -11.5, "r²SCAN": -10.2, "PBEsol": -7.39, "PBEsol on the mesh": -7.74}, "axial_b_MHz": {"HSE06": 0.59, "DD-PBE0": 0.59, "r²SCAN": 0.46, "PBEsol": 0.44, "PBEsol on the mesh": 0.47}, "principal_values_in_HSE06_MHz": [-12.3, -12.1, -10.4], "axis_of_b_in_HSE06": "0.82 -0.48 0.32", "quadrupole_coupling_eQVzz/h_MHz": {"HSE06": 4.82, "DD-PBE0": 4.82, "r²SCAN": 4.2, "PBEsol": 3.87, "PBEsol on the mesh": 3.99}, "η_in_HSE06": 0.45}, {"nucleus": "²⁷Al", "count": 1, "place_Å": "-0.88 -0.51 3.83", "from_the_nearest_atom_with_the_most_spin_Å": 1.91, "neighbours": "4 N at 1.87 to 1.91 Å", "spin_on_each_atom": {"HSE06": -0.002, "DD-PBE0": -0.002, "r²SCAN": -0.002, "PBEsol": 0.002, "PBEsol on the mesh": 0.002}, "spin_in_its_sphere_in_HSE06": {"s": -0.003, "p": -0.003, "d": 0.004}, "isotropic_a_MHz": {"HSE06": -11.4, "DD-PBE0": -11.2, "r²SCAN": -9.54, "PBEsol": -6.67, "PBEsol on the mesh": -7.09}, "axial_b_MHz": {"HSE06": 0.61, "DD-PBE0": 0.62, "r²SCAN": 0.51, "PBEsol": 0.59, "PBEsol on the mesh": 0.63}, "principal_values_in_HSE06_MHz": [-12.1, -11.9, -10.1], "axis_of_b_in_HSE06": "0.82 0.47 -0.33", "quadrupole_coupling_eQVzz/h_MHz": {"HSE06": 4.44, "DD-PBE0": 4.43, "r²SCAN": 3.87, "PBEsol": 3.59, "PBEsol on the mesh": 3.71}, "η_in_HSE06": 0.44}, {"nucleus": "¹⁴N", "count": 2, "place_Å": "2.36 -0.56 0.72", "from_the_nearest_atom_with_the_most_spin_Å": 3.27, "neighbours": "3 Al at 1.87 to 1.91 Å and 1 Zn at 1.93 Å", "spin_on_each_atom": {"HSE06": 0.174, "DD-PBE0": 0.174, "r²SCAN": 0.167, "PBEsol": 0.153, "PBEsol on the mesh": 0.157}, "spin_in_its_sphere_in_HSE06": {"s": 0.004, "p": 0.125}, "isotropic_a_MHz": {"HSE06": 2.22, "DD-PBE0": 2.1, "r²SCAN": 4.13, "PBEsol": 1.29, "PBEsol on the mesh": 1.42}, "core's_part_of_a_in_HSE06_MHz": -4.58, "axial_b_MHz": {"HSE06": 3.76, "DD-PBE0": 3.75, "r²SCAN": 3.34, "PBEsol": 2.61, "PBEsol on the mesh": 2.76}, "principal_values_in_HSE06_MHz": [9.75, -2.42, -0.65], "axis_of_b_in_HSE06": "0.87 -0.02 -0.49", "quadrupole_coupling_eQVzz/h_MHz": {"HSE06": 1.77, "DD-PBE0": 1.77, "r²SCAN": 1.55, "PBEsol": 1.26, "PBEsol on the mesh": 1.34}, "η_in_HSE06": 0.19}], "agreement_between_methods": {"about": "Each is against HSE06. The overlap is 1 − Σ|s − s′|/Σ(|s| + |s′|) over all atoms, and is 1 where their spins are the same. The counts and the mean are over the shells above that have a principal value of 5 MHz or more in HSE06, and the mean is of the changes' sizes, in the principal value whose axis lies nearest to that of HSE06's largest. DD-PBE0 has nearly HSE06's share of exact exchange in this host, so their agreement is little test.", "DD-PBE0": {"overlap_of_the_atoms'_spins": 1.0, "shells_with_the_same_sign_of_a": "8 of 8", "same_strongest_shell": true, "mean_change_in_the_largest_principal_value_percent": 1}, "r²SCAN": {"overlap_of_the_atoms'_spins": 0.91, "shells_with_the_same_sign_of_a": "8 of 8", "same_strongest_shell": true, "mean_change_in_the_largest_principal_value_percent": 11}, "PBEsol": {"overlap_of_the_atoms'_spins": 0.8, "shells_with_the_same_sign_of_a": "8 of 8", "same_strongest_shell": false, "mean_change_in_the_largest_principal_value_percent": 39}}, "host_crystal": {"space_group": "P6_3mc", "primitive_cell_Å": ["3.1071 0.0000 0.0000", "-1.5536 2.6908 0.0000", "0.0000 0.0000 4.9789"], "supercell_matrix": [[-4, 0, 0], [1, -2, 2], [2, 5, 0]], "nearest_image_Å": 12.4}, "run_times": ["a rough start in PBEsol or PBEsol+U, an HSE06 relaxation, and the couplings in HSE06 and then in the three other methods, and in PBEsol on a mesh, in VASP (160 atoms): 6,093 s on 16 vCPUs (Intel Xeon)."]}